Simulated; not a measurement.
{"formula": "CuV2S4", "space_group": "F-43m", "property": "electric field gradients and quadrupole couplings", "method": {"name": "r²SCAN", "program": "dft", "known_error": "In our tests on 74 crystals, none a known magnet or with a U, 83 quadrupole couplings lay typically 10% from the measured ones, but small ones can be far off, and in four salts with nearly degenerate d orbitals Fe's Mössbauer splittings were mostly 1.6 to 3 times too large."}, "notes": ["The gradients are for atoms at rest. Vzz is the tensor's principal value of largest size. A coupling is the size of eQVzz/h, for the isotope's tabulated quadrupole moment Q (Stone, IAEA, INDC(NDS)-0833, 2021). A site's number counts its element's sites in the structure's order.", "The gradients are those of the magnetic state, whose order, uneven filling of the orbitals or slight distortion can give a site a gradient or an asymmetry that the structure's symmetry forbids. Where it makes a site's atoms differ, the largest is given. An NQR line leaves out the hyperfine field of that order, which would split it.", "The remaining notes are on the crystal's structure and ground state.", "r²SCAN can choose the wrong magnetic order, or give one to a crystal that really has none."], "caution": "The crystal's structure or ground state is in some doubt; see the notes after the results.", "structure": {"cell": {"a": 9.845}, "sites": [["Cu", "4a", 0, 0, 0], ["Cu", "4c", 0.25, 0.25, 0.25], ["V", "16e", 0.618, 0.618, 0.618], ["S", "16e", 0.3785, 0.3785, 0.3785], ["S", "16e", 0.8667, 0.8667, 0.8667]], "relaxed_in": "r²SCAN", "starting_structure": "a calculated one from the Materials Project"}, "values": {"sites": {"Cu1": {"Vzz_1e21_V_per_m2": 0.0}, "Cu2": {"Vzz_1e21_V_per_m2": 0.0}, "V": {"Vzz_1e21_V_per_m2": -1.57, "asymmetry": 0.0, "Vzz_axis": "along ⟨111⟩", "isotope": "51V", "quadrupole_coupling_size_MHz": 1.97, "highest_NQR_line_MHz": 0.423}, "S1": {"Vzz_1e21_V_per_m2": -0.43, "asymmetry": 0.0, "isotope": "33S", "quadrupole_coupling_size_MHz": 0.717, "highest_NQR_line_MHz": 0.359}, "S2": {"Vzz_1e21_V_per_m2": 0.61, "asymmetry": 0.0, "isotope": "33S", "quadrupole_coupling_size_MHz": 1.02, "highest_NQR_line_MHz": 0.508}}}, "ground_state": {"method": "r²SCAN", "program": "dft", "energy_above_hull_meV_per_atom": 13, "magnetic_order": "ferromagnetic"}, "notes_on_the_results": {"notes": ["Among the atoms of V, Vzz lies along 4 different directions.", "By Löwdin's projections, V's d orbitals hold 3.66 electrons, and dxy + dx²−y² − (dxz + dyz)/2 − dz² is −0.15, with z along the axis of Vzz. These counts move charge from anions to cations, so they compare only between sites with like neighbours, and to about 0.03 electron. A positive imbalance makes Vzz more positive, but uneven p orbitals, which aren't counted, often outweigh it.", "The remaining notes are on the crystal's structure and ground state.", "The V ions lie on a symmetry axis and, by a rough count from the net moment, may have their d level partly filled, and no run started from a Jahn–Teller distortion that alternates from ion to ion. So r²SCAN could have missed a gap that needs such a distortion, or an order of the orbitals or charges.", "Calculated moments can open a gap as narrow as this crystal's in one that is really a metal, as r²SCAN's do in TaSe₂, though a real gap may also be wider."]}, "run_times": {"this_property": ["r²SCAN single point with electric field gradients (14 atoms, 9×9×9 k-mesh, spin-polarised): 35 s on 16 vCPUs (AMD EPYC).", "r²SCAN single point with electric field gradients (14 atoms, 7×7×7 k-mesh, spin-polarised): 60 s on 4 vCPUs (AMD EPYC).", "r²SCAN single point (14 atoms, 8×8×8 k-mesh, spin-polarised): 30 s on 16 vCPUs (AMD EPYC).", "Together these used 21 vCPU-minutes."]}}